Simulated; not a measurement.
{"formula": "Mg6Ge2Si", "space_group": "Immm", "property": "surface energy and band edges", "of": {"face": "(0 1 3)", "termination": "3 Mg, with Ge2Si at 0.92 Å beneath it as cut"}, "method": {"name": "r²SCAN on a slab, with HSE06 for the band edges that are marked so", "program": "dft", "known_error": "In our tests on ten faces, ionisation energies were on average 0.4 eV off in HSE06 and 0.8 in r²SCAN, and up to 1.1 and 1.7 too low (MgO), and seven faces' affinities 0.3 and 0.4 eV off on average, and up to 0.9 and 1.2; the surface energy is untested."}, "notes": ["The cut breaks 7.6 Mg–Ge (2.76 Å) and 3.8 Mg–Si (2.75 Å) bonds per nm², besides 17.1 Mg–Mg (3.17 to 3.19 Å) contacts, for the two new faces together.", "The slab is bare and stoichiometric. A learned potential (PET-OMat) chose its cut and starting positions, from which r²SCAN relaxed it, with its middle held. A reconstruction may have been missed."], "caution": "The crystal's structure or ground state is in some doubt; see the notes after the results.", "values": {"surface_energy_J_per_m2": 0.66, "ionisation_energy_eV": 3.23, "electron_affinity_eV": 2.79, "ionisation_energy_hse06_eV": 3.33, "electron_affinity_hse06_eV": 2.8, "gap_at_face_eV": 0.43, "tensile_surface_stress_averaged_over_directions_N_per_m": 0.6, "outer_atoms_move_out_from_slab_middle_A": {"Mg": -0.18}}, "structure": {"cell": {"a": 4.495, "b": 6.357, "c": 13.485}, "sites": [["Mg", "4g", 0, 0.2509, 0], ["Mg", "8l", 0, 0.2495, 0.3338], ["Ge", "4i", 0, 0, 0.1667], ["Si", "2c", 0.5, 0.5, 0]], "relaxed_in": "r²SCAN", "starting_structure": "a calculated one from the Materials Project", "slab": {"atoms": 45, "thickness_A": 18.4, "surface_cell": {"a": 4.5, "b": 11.89, "gamma": 79.1}}}, "ground_state": {"method": "r²SCAN", "program": "dft", "energy_above_hull_meV_per_atom": 0, "magnetic_order": "none"}, "notes_on_the_results": {"notes": ["The remaining notes are on the crystal's structure and ground state.", "In r²SCAN, a gap as narrow as this crystal's is often half the real one, or less."]}, "run_times": {"this_property": ["The learned potential PET-OMat, first guess at the structure, which DFT may not use (9 atoms): 9 s on 4 vCPUs (Intel Xeon).", "The learned potential PET-OMat, screening and relaxations of candidate slabs, 3 runs (at most 128 atoms): from 37 s (1 face) to 3.4 min (14 faces) on 16 vCPUs, summing to 4.8 min.", "r²SCAN relaxation in a fixed cell, 2 runs (27 atoms, cell with vacuum, 4 steps): 27 s (10 k-points) and 38 s (9 k-points) on 4 vCPUs (Intel Xeon 6975P-C).", "r²SCAN single point, 5 runs: from 10 s (9 atoms, 160 k-points) to 42 s (27 atoms, 16 k-points, cell with vacuum) on 4 vCPUs (Intel Xeon), summing to 2.0 min.", "r²SCAN relaxation in a fixed cell, 6 runs (cell with vacuum): from 10 s (18 atoms, 20 k-points, 4 steps) to 31 s (54 atoms, 10 k-points, 4 steps) on 16 vCPUs (AMD EPYC), summing to 2.1 min.", "r²SCAN single point, 6 runs: from 9 s (18 atoms, 105 k-points) to 27 s (45 atoms, 21 k-points, cell with vacuum) on 16 vCPUs (AMD EPYC), summing to 1.7 min.", "r²SCAN single point, 5 runs (cell with vacuum): from 9 s (18 atoms, 12 k-points) to 24 s (36 atoms, 8 k-points) on 4 vCPUs (AMD EPYC), summing to 92 s.", "r²SCAN single point with band energies, 4 runs (cell with vacuum): from 18 s (27 atoms, 35 k-points, bands at 26 k-points) to 52 s (54 atoms, 21 k-points, bands at 21 k-points) on 16 vCPUs (AMD EPYC), summing to 2.7 min.", "r²SCAN single point with band energies, 2 runs (9 atoms, bands at 1 k-point): 7 s (72 k-points) and 8 s (135 k-points) on 4 vCPUs (AMD EPYC).", "HSE06 single point with band energies (9 atoms, 72 k-points, bands at 2 k-points): 11 s on 16 vCPUs (AMD EPYC).", "HSE06 single point, 4 runs (cell with vacuum): from 20 s (18 atoms, 12 k-points) to 78 s (36 atoms, 8 k-points) on 16 vCPUs (AMD EPYC), summing to 3.6 min.", "Together these used 4.3 vCPU-hours.", "These runs were for 4 cuts of its faces together."]}}